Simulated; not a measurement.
{"formula": "RbCdBr3", "space_group": "Pnma", "property": "electronic permittivity and Born charges", "method": {"name": "HSE06 perturbation theory, with the ions held, on the structure from r²SCAN+rVV10", "program": "dft", "known_error": "In our tests of HSE06 on 19 crystals without moments, the electronic permittivity was typically 2% from the measured one, and at worst 35% too low."}, "notes": ["The indices and the reflectance, at normal incidence, hold well below the gap and above the vibrations, and the polarisability is by Clausius and Mossotti's relation. A single permittivity is a mean over directions, and the single index and the reflectance follow from the mean electronic permittivity. The principal indices are listed lowest first, and the birefringence is their spread.", "Tensors have x along a and y in the plane of a and b, and a Born tensor is that of the atom at its site's listed position, with a row for each direction of the field. An element's sites are numbered in the structure's order.", "The structure's stability wasn't tested in HSE06.", "The remaining notes are on the crystal's structure and ground state.", "The gap of a halide in r²SCAN+rVV10 is typically 25 to 35% too narrow, by our tests."], "caution": "Some of these results are doubtful; see the notes after them.", "values": {"electronic_permittivity": 3.36, "refractive_index": 1.83, "principal_refractive_indices": [1.815, 1.821, 1.862], "birefringence": 0.047, "reflectance_below_the_gap": 0.086, "electronic_polarisability_Å3_per_formula_unit": 16.2, "electronic_permittivity_tensor": [[3.32, 0, 0], [0, 3.47, 0], [0, 0, 3.29]], "born_charges_e": [{"site": "Rb", "mean": 1.29, "tensor": [[1.36, 0, -0.05], [0, 1.12, 0], [0.1, 0, 1.39]]}, {"site": "Cd", "mean": 2.42, "tensor": [[2.23, 0, 0.24], [0, 2.85, 0], [0.26, 0, 2.18]]}, {"site": "Br1", "mean": -1.16, "tensor": [[-1.14, 0, -0.17], [0, -0.94, 0], [-0.2, 0, -1.4]]}, {"site": "Br2", "mean": -1.28, "tensor": [[-1.19, 0, -0.27], [0, -1.65, 0], [-0.22, 0, -1.0]]}, {"site": "Br3", "mean": -1.27, "tensor": [[-1.27, 0, -0.16], [0, -1.37, 0], [-0.14, 0, -1.16]]}]}, "structure": {"cell": {"a": 9.397, "b": 4.197, "c": 15.585}, "sites": [["Rb", "4c", 0.0719, 0.25, 0.1733], ["Cd", "4c", 0.3358, 0.25, 0.9433], ["Br", "4c", 0.2133, 0.25, 0.7893], ["Br", "4c", 0.3324, 0.25, 0.5047], ["Br", "4c", 0.4722, 0.25, 0.1031]], "relaxed_in": "r²SCAN+rVV10", "starting_structure": "a calculated one from the Materials Project"}, "ground_state": {"method": "r²SCAN+rVV10", "program": "dft", "energy_above_hull_meV_per_atom": 0, "magnetic_order": "none"}, "notes_on_the_results": {"notes": ["Those differ slightly, which adds to the error of any difference between the runs, and can by itself fail a check.", "The field's k-mesh was a little too coarse. So HSE06's response is corrected by two thirds of the change that r²SCAN shows from that mesh to a converged one, since HSE06's electronic permittivity changed by about that share in our tests. Uncorrected, the mean electronic permittivity is 3.33.", "The remaining notes are on the crystal's structure and ground state.", "Learned potentials relaxed some other structures of this formula and put them higher, and DFT didn't calculate them, so one may still be lower."]}, "run_times": {"this_property": ["HSE06 single point (20 atoms, 6 k-points): 39 s on 16 vCPUs (Intel Xeon).", "HSE06 DFPT permittivity and Born charges with their ground state (20 atoms, 6 k-points): 8.4 min on 32 vCPUs (Intel Xeon).", "r²SCAN DFPT permittivity and Born charges with their ground state (20 atoms, 6 k-points): 95 s on 16 vCPUs (Intel Xeon).", "r²SCAN DFPT permittivity and Born charges with their ground state (20 atoms, 16 k-points, further k-points of its own for the field's response): 24 s on 16 vCPUs (AMD EPYC).", "Together these used 5.2 vCPU-hours."]}}